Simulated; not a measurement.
{"material": "amorphous SiO₂/largely crystalline HfO₂ with an oxide layer of 50% Mo and 50% Pr", "family": "dipole layers between amorphous silica and largely crystalline hafnia", "design": {"dopant": "Pr", "codopant": "Mo", "share": 50}, "added_cations_1e14_per_cm2": {"Mo": 3.63, "Pr": 3.63}, "method": "Learned potentials made this structure. NEP89 quenched the two films, and PET-MAD relaxed them, and then, with every mass set to 25 u, melted the middle of the stack at 5000 K, held it at 3200 K for 4.5 ps, cooled it to 1400 K in 9 ps and then to 100 K, and relaxed it. r²SCAN in our DFT code at 500 eV (PAW, Γ point, dipole correction) then relaxed it for up to 12 steps, towards 0.12 eV/Å. Atoms tagged 0 stayed where the potentials put them, and those tagged 2 moved as one body. The undoped stacks' and crystalline oxides' values were calculated beforehand in our DFT code, with the same PAW files. A threshold shift is the vacuum step of a blank, which is the same stack with a layer of HfO₂, less this stack's. The learned potential is poor for open 4f shells, so it melted La in place of Pr, and only the DFT relaxation tells the two apart. There Pr is trivalent, with its 4f electrons held in the core, so their levels are left out of the gap.", "check_against_measurements": "This method missed its check: for six elements, differences between mean shifts were 0.32 V off, where 0.25 was allowed and predicting no change gives 0.44. That supports a large change's direction, and not its size. The other quantities are unchecked. No measured shift was compared for Mo. No measured shift was compared for Pr.", "limits": "There is no silicon channel, gate metal or fixed charge, and the layer was put at the interface by hand. The potentials have no explicit long-range electrostatics. PET-MAD's energies favour large dipoles more than r²SCAN's do, so it probably exaggerates differences between layers. The slab's free faces can set its gap. The melt's height is fixed by an assumed volume for each oxide, which the added thickness mostly repeats.", "note": "This is one small glass. Its step scatters from glass to glass by 0.6 to 1.2 V, depending on the layer, so only the mean of many is a prediction. A state's shares are as our DFT code divides it among the atoms, and another division would give other shares.", "caution": "Some of these results are doubtful; see the notes after them.", "zero_of_the_shifts": "The blank only adds HfO₂ to HfO₂, which should shift nothing, yet its vacuum step lies 0.26 ± 0.05 V from that of the stack with no layer, for an unknown cause. So the zero of these shifts is unsure by about that much, and those from the blank were mostly more negative than the measured ones.", "threshold_shift_of_all_cells_V": {"mean": -0.447, "standard_error": 0.077, "cells": 127, "mean_from_the_stack_with_no_layer": -0.185}, "r2SCAN": {"vacuum_step_hafnia_less_silica_eV": -2.258, "slab_gap_eV": 1.552, "highest_filled_state_shares": {"O": 0.95, "Si": 0.05, "Hf": 0.0, "Mo": 0.0, "Pr": 0.0}, "lowest_empty_state_shares": {"O": 0.37, "Si": 0.0, "Hf": 0.04, "Mo": 0.58, "Pr": 0.01}, "threshold_shift_V": 1.259, "largest_force_left_eV_per_angstrom": 0.174, "dopants": {"Mo": {"effective_coordination_number": 4.75, "oxygen_bond_angstrom": 1.831, "share_of_its_oxygens_on_Si": 0.0, "share_of_its_oxygens_on_Hf": 0.7}, "Pr": {"effective_coordination_number": 5.39, "oxygen_bond_angstrom": 2.413, "share_of_its_oxygens_on_Si": 0.25, "share_of_its_oxygens_on_Hf": 0.5}}, "Si_O_Si_bridges": 46, "oxygens_on_one_Si": 5, "O_O_bonds": 0}, "structure_from_the_learned_potentials": {"cell_angstrom": [10.5, 10.5, 30.0], "elements": "O O Si Si Si Si O Si O O O Si O O O O O O O O Si Si Si Si O O O O O O O Si O O O O O O Si O Si O O O Si Si Si Si O O Si Si Si O O O Si O O O O O O Si Si Si O O O O O O Hf O O O Hf O Hf O O Hf Hf O Hf O O O O Hf O Hf Hf O O O O O O O O O O O O O O O O Hf O O Hf Hf O Hf O O O O Hf Hf Hf O Hf Hf Hf Hf O O O O O O Hf O O O O Hf Hf O O Hf O O Mo Pr O Mo O O O Mo Pr O Pr O O Pr O O Mo O O O O O O O", "tags": "01000011111001110101001001000010001001101101101111101111101100010011000011211122222122212221112211222121211111121222211212121221121122211211212111111111111111111111111111", "positions_angstrom": [[1.488, 1.186, 6.885], [3.645, 1.574, 9.689], [5.208, 3.607, 6.229], [2.001, 6.512, 8.45], [0.108, 1.765, 7.58], [2.524, 10.424, 6.659], [10.434, 6.668, 10.829], [8.918, 1.56, 12.48], [3.602, 3.574, 11.541], [4.185, 1.042, 12.149], [7.854, 2.586, 11.836], [10.142, 4.735, 7.88], [2.964, 9.984, 8.178], [10.086, 8.867, 9.726], [4.603, 9.712, 10.32], [9.819, 2.269, 13.592], [0.076, 7.246, 5.086], [8.096, 0.323, 13.171], [6.92, 10.474, 6.098], [5.859, 9.388, 12.619], [5.449, 0.636, 6.432], [6.545, 5.991, 6.371], [4.5, 4.913, 11.593], [3.738, 6.014, 6.094], [5.057, 3.62, 7.846], [6.699, 3.818, 9.827], [7.717, 6.801, 5.615], [5.443, 2.107, 5.752], [2.614, 6.814, 5.262], [1.752, 9.341, 5.728], [2.069, 7.386, 9.827], [5.653, 4.68, 8.909], [9.348, 0.839, 7.071], [1.266, 7.563, 7.454], [7.77, 9.43, 10.904], [9.539, 5.99, 7.059], [3.376, 6.123, 7.679], [3.4, 9.124, 12.787], [9.111, 5.961, 10.315], [9.103, 8.836, 6.201], [4.478, 9.963, 11.927], [0.377, 1.573, 9.16], [10.342, 3.314, 7.099], [1.697, 1.871, 11.457], [7.262, 3.982, 11.335], [9.23, 7.217, 6.015], [3.298, 2.041, 11.201], [7.517, 9.478, 12.482], [4.68, 5.35, 10.021], [9.246, 4.712, 9.239], [0.736, 0.815, 10.57], [4.172, 0.146, 9.057], [1.869, 9.157, 13.345], [8.298, 5.216, 11.531], [8.131, 7.129, 9.707], [9.401, 9.468, 17.272], [0.818, 8.185, 10.647], [7.96, 9.428, 8.295], [1.526, 9.91, 10.591], [9.821, 0.856, 11.352], [6.523, 4.466, 5.803], [3.907, 4.44, 5.666], [3.986, 0.092, 5.912], [8.493, 8.712, 9.638], [1.427, 7.761, 5.838], [8.323, 10.082, 6.869], [5.984, 4.478, 12.249], [4.118, 6.121, 12.549], [5.176, 6.732, 5.904], [1.083, 5.178, 8.49], [6.45, 5.825, 8.022], [5.37, 0.556, 8.051], [7.499, 1.712, 20.699], [1.77, 8.435, 14.812], [7.494, 4.214, 23.092], [9.545, 4.358, 17.294], [5.724, 9.608, 19.536], [9.249, 5.621, 21.239], [7.495, 7.995, 24.471], [0.5, 6.748, 22.889], [3.995, 4.22, 23.101], [5.745, 5.33, 23.375], [3.993, 7.998, 24.477], [7.49, 0.124, 19.351], [5.745, 0.086, 23.383], [0.495, 4.219, 23.101], [9.244, 1.449, 24.864], [1.314, 0.157, 13.715], [2.244, 1.454, 24.871], [3.994, 2.75, 24.495], [5.745, 1.451, 24.861], [4.067, 6.744, 20.786], [7.437, 6.827, 20.686], [5.646, 2.767, 20.573], [2.245, 9.146, 24.908], [2.244, 3.898, 24.914], [3.836, 1.253, 16.539], [5.73, 8.095, 20.831], [9.241, 3.894, 24.913], [0.497, 9.473, 23.091], [3.987, 1.501, 22.908], [3.848, 5.347, 19.359], [2.243, 6.704, 24.854], [7.771, 2.853, 19.031], [7.493, 1.496, 22.906], [9.122, 8.088, 20.548], [3.302, 2.639, 18.868], [5.77, 1.673, 14.486], [5.008, 7.721, 15.525], [2.162, 1.268, 17.761], [2.278, 8.213, 21.165], [3.983, 6.749, 22.891], [9.238, 4.221, 19.479], [0.496, 7.996, 24.476], [5.747, 9.142, 24.903], [2.245, 0.092, 23.389], [7.495, 9.469, 23.085], [0.53, 2.97, 19.15], [9.249, 2.906, 21.072], [3.993, 9.473, 23.091], [9.354, 9.65, 19.228], [0.494, 2.749, 24.496], [3.958, 1.75, 20.788], [9.246, 6.699, 24.843], [0.38, 6.92, 20.794], [9.245, 5.33, 23.375], [2.244, 5.336, 23.38], [2.132, 4.294, 19.587], [3.872, 0.18, 19.427], [5.748, 3.896, 24.914], [5.481, 9.366, 17.429], [2.194, 0.253, 21.221], [5.743, 6.702, 24.842], [0.496, 1.501, 22.908], [7.494, 2.747, 24.492], [1.068, 1.751, 16.235], [9.352, 0.36, 21.101], [9.243, 9.139, 24.901], [2.183, 5.663, 21.238], [1.144, 2.058, 14.299], [9.246, 0.086, 23.384], [5.748, 5.628, 21.244], [7.493, 6.742, 22.887], [0.45, 1.762, 20.83], [5.47, 6.387, 17.625], [3.685, 8.153, 19.191], [0.5, 4.944, 16.487], [5.765, 4.12, 18.605], [5.168, 3.813, 16.196], [2.28, 9.388, 19.768], [7.651, 5.497, 19.223], [0.456, 5.571, 19.324], [0.681, 4.195, 14.916], [6.341, 7.788, 17.08], [2.95, 7.771, 16.669], [7.669, 7.425, 15.957], [9.742, 8.667, 15.273], [2.041, 4.685, 17.348], [0.749, 0.401, 19.224], [5.91, 6.965, 13.632], [5.718, 0.35, 21.229], [0.895, 8.328, 12.346], [4.509, 2.409, 15.329], [3.081, 2.779, 14.252], [8.002, 8.238, 13.384], [2.296, 9.713, 17.706], [0.73, 8.393, 19.3], [7.196, 8.102, 18.759], [0.397, 6.717, 16.29], [2.241, 2.897, 21.145]]}, "structure_after_r2SCAN": {"cell_angstrom": [10.5, 10.5, 30.0], "elements": "O O Si Si Si Si O Si O O O Si O O O O O O O O Si Si Si Si O O O O O O O Si O O O O O O Si O Si O O O Si Si Si Si O O Si Si Si O O O Si O O O O O O Si Si Si O O O O O O Hf O O O Hf O Hf O O Hf Hf O Hf O O O O Hf O Hf Hf O O O O O O O O O O O O O O O O Hf O O Hf Hf O Hf O O O O Hf Hf Hf O Hf Hf Hf Hf O O O O O O Hf O O O O Hf Hf O O Hf O O Mo Pr O Mo O O O Mo Pr O Pr O O Pr O O Mo O O O O O O O", "tags": "01000011111001110101001001000010001001101101101111101111101100010011000011211122222122212221112211222121211111121222211212121221121122211211212111111111111111111111111111", "positions_angstrom": [[1.488, 1.186, 6.885], [3.635, 1.55, 9.712], [5.208, 3.607, 6.229], [2.001, 6.512, 8.45], [0.108, 1.765, 7.58], [2.524, 10.424, 6.659], [10.412, 6.6, 10.77], [8.872, 1.464, 12.405], [3.569, 3.475, 11.608], [4.177, 0.906, 12.134], [7.906, 2.557, 11.727], [10.142, 4.735, 7.88], [2.964, 9.984, 8.178], [10.064, 8.796, 9.678], [4.598, 9.652, 10.278], [9.755, 2.126, 13.546], [0.076, 7.246, 5.086], [7.936, 0.32, 13.067], [6.92, 10.474, 6.098], [5.826, 9.181, 12.558], [5.449, 0.636, 6.432], [6.545, 5.991, 6.371], [4.457, 4.812, 11.598], [3.738, 6.014, 6.094], [5.057, 3.62, 7.846], [6.724, 3.808, 9.776], [7.717, 6.801, 5.615], [5.443, 2.107, 5.752], [2.614, 6.814, 5.262], [1.752, 9.341, 5.728], [2.07, 7.356, 9.834], [5.653, 4.68, 8.909], [9.348, 0.839, 7.071], [1.266, 7.563, 7.454], [7.743, 9.379, 10.876], [9.539, 5.99, 7.059], [3.376, 6.123, 7.679], [3.338, 9.003, 12.717], [9.072, 5.936, 10.279], [9.103, 8.836, 6.201], [4.452, 9.818, 11.89], [0.379, 1.56, 9.167], [10.342, 3.314, 7.099], [1.674, 1.761, 11.496], [7.264, 3.93, 11.278], [9.23, 7.217, 6.015], [3.278, 1.941, 11.24], [7.466, 9.425, 12.446], [4.659, 5.271, 10.04], [9.224, 4.683, 9.228], [0.717, 0.748, 10.55], [4.172, 0.146, 9.057], [1.819, 8.984, 13.282], [8.215, 5.239, 11.525], [8.083, 7.1, 9.692], [9.095, 8.987, 17.111], [0.792, 8.133, 10.602], [7.96, 9.428, 8.295], [1.49, 9.839, 10.566], [9.792, 0.735, 11.312], [6.523, 4.466, 5.803], [3.907, 4.44, 5.666], [3.986, 0.092, 5.912], [8.471, 8.68, 9.614], [1.427, 7.761, 5.838], [8.323, 10.082, 6.869], [5.973, 4.349, 12.214], [4.159, 6.034, 12.552], [5.176, 6.732, 5.904], [1.083, 5.178, 8.49], [6.45, 5.825, 8.022], [5.37, 0.556, 8.051], [7.095, 1.04, 20.495], [1.701, 8.177, 14.702], [7.07, 3.44, 22.893], [9.26, 3.908, 17.103], [5.231, 8.917, 19.273], [8.855, 4.858, 21.047], [7.071, 7.221, 24.272], [0.076, 5.975, 22.69], [3.571, 3.446, 22.902], [5.321, 4.557, 23.176], [3.569, 7.224, 24.278], [6.938, -0.473, 19.105], [5.321, -0.687, 23.184], [0.071, 3.445, 22.902], [8.82, 0.676, 24.665], [1.243, -0.049, 13.667], [1.82, 0.68, 24.672], [3.57, 1.976, 24.296], [5.321, 0.678, 24.662], [3.61, 6.106, 20.59], [7.027, 6.067, 20.555], [5.266, 2.06, 20.463], [1.821, 8.373, 24.709], [1.82, 3.125, 24.715], [3.628, 0.413, 16.324], [5.366, 7.34, 20.483], [8.817, 3.121, 24.714], [0.073, 8.699, 22.892], [3.563, 0.727, 22.709], [3.426, 4.804, 19.136], [1.819, 5.93, 24.656], [7.372, 2.224, 18.864], [7.069, 0.723, 22.707], [8.645, 7.339, 20.452], [3.014, 2.047, 18.712], [5.656, 0.965, 14.434], [5.071, 7.243, 15.212], [2.002, 0.625, 17.559], [1.816, 7.401, 20.891], [3.559, 5.975, 22.692], [8.846, 3.566, 19.279], [0.072, 7.223, 24.277], [5.323, 8.368, 24.704], [1.821, -0.682, 23.19], [7.071, 8.695, 22.886], [0.097, 2.428, 19.059], [8.821, 2.187, 20.896], [3.569, 8.7, 22.892], [8.658, 8.86, 18.998], [0.07, 1.976, 24.297], [3.578, 1.033, 20.61], [8.822, 5.926, 24.644], [-0.032, 6.296, 20.611], [8.821, 4.556, 23.176], [1.82, 4.563, 23.181], [1.754, 3.636, 19.431], [3.463, -0.425, 19.149], [5.324, 3.122, 24.715], [5.045, 8.53, 17.243], [1.849, -0.558, 21.054], [5.319, 5.928, 24.643], [0.072, 0.728, 22.71], [7.07, 1.974, 24.293], [0.904, 1.361, 16.137], [8.95, -0.372, 20.763], [8.819, 8.366, 24.702], [1.786, 4.887, 21.086], [1.06, 1.826, 14.244], [8.822, -0.688, 23.185], [5.311, 4.892, 21.05], [7.069, 5.969, 22.688], [0.044, 1.089, 20.628], [5.301, 5.686, 17.286], [3.28, 7.588, 19.023], [0.287, 4.528, 16.451], [5.36, 3.518, 18.563], [5.068, 2.949, 16.295], [1.807, 8.753, 19.527], [7.262, 4.872, 19.017], [0.108, 5.032, 19.107], [0.592, 3.933, 14.833], [6.198, 7.07, 16.76], [2.972, 7.35, 16.414], [7.605, 6.732, 15.686], [9.721, 8.145, 15.177], [1.748, 3.997, 17.287], [0.681, -0.075, 19.027], [6.217, 6.662, 13.348], [5.242, -0.413, 21.043], [0.822, 8.206, 12.286], [4.389, 1.679, 15.281], [3.061, 2.365, 14.245], [8.066, 8.217, 13.335], [1.866, 9.015, 17.52], [0.165, 7.958, 19.23], [7.031, 7.561, 18.425], [0.384, 6.323, 16.28], [1.845, 2.138, 20.956]]}, "notes_on_the_results": {"known_limit": "Where our DFT code holds a lanthanide's 4f shell in the core, it uses pslibrary's PAW files with an added f projector. That projector was set by agreement with VASP, so a repeat in VASP isn't wholly independent. "}, "run_times": ["melt and quench of 2 cells with the learned potential PET-MAD, 64 runs (170 atoms): 4,188 to 8,327 s each on 4 vCPUs (AMD EPYC).", "r²SCAN relaxation in our DFT code, 128 runs (170 atoms): 178 to 1,289 s each on 16 vCPUs (AMD EPYC, Intel Xeon).", "HSE06 single point in our DFT code, 4 runs (170 atoms): 519 to 1,327 s each on 16 vCPUs (AMD EPYC, Intel Xeon)."]}